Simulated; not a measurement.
{"formula": "Rh3BiH", "space_group": "Pm-3m", "property": "electric field gradients and quadrupole couplings", "method": {"name": "r²SCAN", "program": "dft", "known_error": "In our tests on 74 crystals, 83 quadrupole couplings of various elements lay typically 10% from the measured ones, and within 25% four times in five, though small ones can be far off."}, "notes": ["The gradients are for atoms at rest. Vzz is the tensor's principal value of largest size.", "Spin–orbit coupling is left out, which can move the gradients at and beside Bi. In our tests it moved some heavy elements' by next to nothing, and Bi's in Bi₂Se₃ by over half.", "Our tests had no ²H."], "structure": {"cell": {"a": 4.041}, "sites": [["Rh", "3c", 0, 0.5, 0.5], ["Bi", "1a", 0, 0, 0], ["H", "1b", 0.5, 0.5, 0.5]], "relaxed_in": "r²SCAN", "starting_structure": "a calculated one from the Open Quantum Materials Database"}, "values": {"sites": {"Rh": {"Vzz_1e21_V_per_m2": -3.04, "asymmetry": 0.0, "Vzz_axis": "along ⟨100⟩ (towards a neighbouring H)"}, "Bi": {"Vzz_1e21_V_per_m2": 0.0}, "H": {"Vzz_1e21_V_per_m2": 0.0}}}, "ground_state": {"method": "r²SCAN", "program": "dft", "energy_above_hull_meV_per_atom": 0, "magnetic_order": "none"}, "notes_on_the_results": {"notes": ["Among the atoms of Rh, Vzz lies along 3 different directions.", "By Löwdin's projections, Rh's d orbitals hold 8.45 electrons, and dxy + dx²−y² − (dxz + dyz)/2 − dz² is +0.14, with z along the axis of Vzz. These counts move charge from anions to cations, so they compare only between sites with like neighbours, and to about 0.03 electron. A positive imbalance makes Vzz more positive, but uneven p orbitals, which aren't counted, often outweigh it."]}, "run_times": {"this_property": ["r²SCAN single point with electric field gradients, 2 runs (5 atoms): 4 s (2,916 k-points) and 6 s (5,488 k-points) on 4 vCPUs (AMD EPYC).", "r²SCAN single point (5 atoms, 1,372 k-points): 3 s on 4 vCPUs (AMD EPYC).", "Together these used 52 vCPU-seconds."]}}